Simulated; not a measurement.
{"formula": "NaLi2Cl3", "space_group": "I4/mmm", "property": "band gap", "method": {"name": "HSE06, without phonons or spin–orbit coupling, but for the values that name the coupling", "program": "dft"}, "structure": {"cell": {"a": 3.774, "c": 15.794}, "sites": [["Na", "2a", 0, 0, 0], ["Li", "4e", 0, 0, 0.3293], ["Cl", "2b", 0, 0, 0.5], ["Cl", "4e", 0, 0, 0.1725]], "relaxed_in": "r²SCAN", "starting_structure": "a calculated one from the Alexandria database"}, "values": {"band_gap_eV": 7.15, "gap_type": "direct", "valence_top_at": "Γ", "conduction_bottom_at": "Γ", "least_direct_gap_eV": 7.15, "band_gap_with_spin_orbit_eV": 7.11}, "ground_state": {"method": "r²SCAN", "program": "dft", "energy_above_hull_meV_per_atom": 26, "band_gap_eV": 6.62, "magnetic_order": "none"}, "notes_on_the_results": {"notes": ["The gap with spin–orbit coupling is HSE06's, less the 0.04 eV that the coupling takes from the gap in r²SCAN on this structure."], "on_the_method": {"known_error": "In our tests on 19 halides to which it gave over 6 eV, HSE06 was 2 eV narrower than the measured gap on average."}}, "run_times": {"this_property": ["HSE06 single point with band energies (6 atoms, 75 k-points, bands at 2 k-points): 7 s on 16 vCPUs (Intel Xeon).", "r²SCAN+SOC single point with band energies (6 atoms, 72 k-points, with a search for the band edges over many further k-points): 6 s on 16 vCPUs (Intel Xeon).", "Together these used 3.5 vCPU-minutes.", "Of these, the runs added for a study of the band edges with spin–orbit coupling (methods run: r²SCAN+SOC) used 96 vCPU-seconds.", "A calculation may also rest on runs that weren't added for it."]}}